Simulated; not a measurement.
{"formula": "C10H10ClN3O2S", "space_group": "Cc", "property": "refractive index and optical absorption", "method": {"name": "r²SCAN+rVV10 by independent particles, moved to HSE06's gap, without excitons, local fields, phonons or spin–orbit coupling", "program": "dft", "known_error": "In our tests on three crystals of molecules or rare-gas atoms the refractive index was 6 to 9% too high, partly because their relaxed cells are denser than the measured ones."}, "notes": ["Local fields, which are strong in a molecule or a molecular ion, would lower the index most along its bonds, and can halve the birefringence, though they hardly changed a carbonate's.", "The onsets rest on HSE06's gap, which is too narrow in such crystals, and leave out excitons, which lower a real edge and so take back much of that error, or reverse it. In our two tests, that gap lay 0.3 and 0.4 eV above the measured edge of absorption.", "Coordinates of k are in the reciprocal axes of the conventional cell.", "The remaining notes are on the crystal's structure and ground state.", "In a crystal of molecules, the gap in r²SCAN+rVV10 was typically 35 to 45% narrower than by G₀W₀ in our tests."], "caution": "The crystal's structure or ground state is in some doubt; see the notes after the results.", "structure": {"cell": {"a": 13.02, "b": 13.306, "c": 8.604, "beta": 131.2}, "sites": [["C", "4a", 0, 0.0646, 0], ["C", "4a", 0.0307, 0.2844, 0.377], ["C", "4a", 0.012, 0.14, 0.9008], ["C", "4a", 0.1012, 0.4308, 0.3516], ["C", "4a", 0.2972, 0.3579, 0.3961], ["C", "4a", 0.3106, 0.2802, 0.3025], ["C", "4a", 0.393, 0.435, 0.4991], ["C", "4a", 0.4637, 0.2971, 0.8999], ["C", "4a", 0.4183, 0.2815, 0.305], ["C", "4a", 0.5, 0.1118, 0.8424], ["H", "4a", -0.0726, 0.2796, 0.7316], ["H", "4a", 0.075, 0.0049, 0.0793], ["H", "4a", 0.0956, 0.1375, 0.9015], ["H", "4a", 0.2117, 0.1244, 0.4644], ["H", "4a", 0.2641, 0.0069, 0.4578], ["H", "4a", 0.2369, 0.2198, 0.2279], ["H", "4a", 0.3861, 0.4928, 0.5803], ["H", "4a", 0.353, 0.2899, 0.7873], ["H", "4a", 0.4952, 0.2938, 1.0531], ["H", "4a", 0.4938, 0.3696, 0.883], ["O", "4a", 0.3053, 0.1134, 0.8488], ["O", "4a", 0.3896, 0.0513, 0.3374], ["N", "4a", 0.1411, 0.2656, 0.4024], ["N", "4a", 0.1844, 0.3554, 0.3875], ["N", "4a", 0.2399, 0.0528, 0.5242], ["S", "4a", 0.3563, 0.0521, 0.7738], ["Cl", "4a", 0.1235, 0.4477, 0.8223]], "relaxed_in": "r²SCAN+rVV10", "starting_structure": "a measured one from the Crystallography Open Database"}, "values": {"refractive_index_at_long_wavelengths": 1.76, "electronic_permittivity": 3.1, "refractive_index_at_589_nm": 1.8, "refractive_index_at_589_nm_by_polarisation": {"nearly perpendicular to the ab plane": 1.6, "along b": 1.84, "at 4° from a": 1.95}, "birefringence_at_long_wavelengths": 0.301, "birefringence_at_589_nm": 0.345, "abbe_number": 25, "onset_of_direct_absorption_at_1_per_μm_eV": 4.85, "onset_above_band_gap_eV": 0.05, "onset_of_direct_absorption_at_10_per_μm_eV": 4.87, "direct_absorption_at_589_nm_per_μm": 0, "efficiency_of_an_ideal_solar_cell_0.5_μm_thick_by_direct_absorption_percent": 0.0}, "ground_state": {"method": "r²SCAN+rVV10", "program": "dft", "energy_above_hull_meV_per_atom": 308, "magnetic_order": "none"}, "notes_on_the_results": {"notes": ["Every transition is moved up by 0.79 eV, which makes the least direct gap 4.85 eV, as in HSE06. The band gap in HSE06 is 4.80 eV, and without phonons nothing is absorbed between the two.", "The transition across r²SCAN+rVV10's least direct gap, at a point near k = (0, 0.35, 0), is allowed: its Kane energy 2|p|²/m is 1.24 eV, as a mean over polarisations.", "Some polarisation reaches 1 per μm at 4.85 eV, and at 5.03 eV all of them do, a spread of 0.17 eV. The first polarisation lies at 4° from a and the last nearly perpendicular to the ab plane, 89° apart.", "Up to 12 eV, the mean ε₂, smoothed by 0.1 eV, has peaks of 5.7 at 5.0 eV, 2.9 at 5.6 eV and 3.0 at 6.7 eV.", "The remaining notes are on the crystal's structure and ground state.", "The crystal's relaxation moved far from the starting structure.", "Its volume ends 12% smaller and its cell's a ends 7% longer than in the measured structure from which it began. The calculation leaves out thermal and zero-point expansion."]}, "run_times": {"this_property": ["HSE06 single point with band energies (54 atoms, 12 k-points, bands at 4 k-points): 29 s on 16 vCPUs (AMD EPYC).", "r²SCAN+rVV10 single point with independent-particle optics (54 atoms, 36 k-points, 224 bands, k·p interpolation between the k-points): 30 s on 16 vCPUs (AMD EPYC).", "r²SCAN+rVV10 single point with independent-particle optics (54 atoms, 36 k-points, 1 k-point for the optics, 83 empty bands): 86 s on 16 vCPUs (Intel Xeon).", "Together these used 39 vCPU-minutes."]}}